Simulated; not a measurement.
{"material": "amorphous Si₆₇La₁₉Al₁₄ oxynitride with 60% N", "nominal_atomic_percent": {"Al": 5.81, "La": 7.88, "N": 35.12, "O": 23.41, "Si": 27.78}, "how_its_cells_were_made": "The learned potential PET-MAD-S 1.6 cooled 6 melts of about 101 atoms (starting temperature 3700 to 4200 K) at 81 to 92 K/ps, with its pressure corrected to DFT's, to 45% of their starting temperature, and then to 300 K in a few ps. VASP, in r²SCAN+rVV10 without spin, then relaxed each glass's atoms and volume at 0 K. Springs kept the hot anions from pairing. So fast a quench leaves more disorder than a real glass has, and the composition may really crystallise or unmix.", "cells": 6, "density": {"method": "The volume that VASP's r²SCAN+rVV10 gave after the learned potential's quench.", "known_error": "It was 4% from the measured density (root mean square) in 45 oxide glasses and dense films.", "g_per_cm3": 3.82}, "thermal_conductivity": {"method": "Calculated by the harmonic theory of Allen and Feldman, in r²SCAN+rVV10 without spin, by our plane-wave PAW DFT code. That relaxed each cell's atoms again at its volume, to 0.003 eV/Å, and found its force constants by perturbation theory, at 500 eV and Γ. They were interpolated to 4×4×4 wavevectors, with the long-ranged forces of the Born charges. A mode's diffusivity sums its couplings to the others by the heat flux, and we gave that sum's delta function a Gaussian's standard deviation of 1.5 to 1.6 meV, which is four spacings of the lower half of the modes. The modes have Bose–Einstein statistics, and the structure is frozen at every temperature. Anharmonicity, the long free paths of sound waves, any electrons' heat and a film's interfaces are left out.", "known_error": "It usually reads low, and it failed its check on films. For about 55 bulk oxide glasses at room temperature, it gave a median 0.8 of the measured value, and 0.65 to 1.1 for eight in ten. About a quarter of those were measured as diffusivities, which we multiplied by our own heat capacities. For 19 oxide and nitride films the median was 0.8 too, but that range was 0.5 to 1.6, and it predicted the changes between one laboratory's films no better than assuming none. In–Zn and In–Ga–Zn oxides read 0.45 to 0.75, and no oxide of Hf or Zr could be checked. Other temperatures are nearly unchecked, and the cold values can be much lower still, as Si₃N₄'s was at 100 K.", "numerical_tests": "In tests on three to fourteen oxide cells each, other k-points, a higher cutoff or HSE06 moved the value at 300 K by under 2%. Twice the atoms moved Al₂O₃'s by 2%, and SiO₂'s by −1 ± 8%. VASP's force constants, with our own sum, agreed within 3% in two cells.", "at_300_k_w_per_m_k": 0.94, "its_standard_error_over_the_cells": 0.02, "by_cell_at_300_k_w_per_m_k": {"1": 0.969, "2": 0.921, "3": 0.985, "4": 0.889, "5": 0.967, "6": 0.906}, "thermal_diffusivity_at_300_k_mm2_per_s": 0.463, "by_temperature_w_per_m_k": {"100 K": 0.378, "150 K": 0.583, "200 K": 0.738, "250 K": 0.853, "300 K": 0.94, "400 K": 1.06, "500 K": 1.12, "600 K": 1.17}}, "minimum_thermal_conductivity": {"method": "Cahill and Pohl's formula, for comparison, with the speeds of sound from Voigt's averages of VASP's r²SCAN+rVV10 elastic constants. For those a learned potential proposed how the ions follow a strain.", "known_error": "For about 75 oxides and nitrides, the value at 300 K was a median 1.0 times the measured one, and 0.7 to 1.6 for eight in ten. Such cells' Young's moduli average about a fifth under the measured ones, so the speeds are probably a tenth low.", "longitudinal_and_transverse_speeds_km_per_s": [6.97, 3.9], "at_300_k_w_per_m_k": 1.2, "at_high_temperature_w_per_m_k": 1.5}, "thermodynamics": {"method": "Our harmonic sums over the same r²SCAN+rVV10 modes of our DFT code, at constant volume.", "known_error": "They weren't checked against measurements. They leave out anharmonicity, expansion, the glass transition and the configurational entropy.", "heat_capacity_j_per_g_k": {"100 K": 0.178, "150 K": 0.288, "200 K": 0.384, "250 K": 0.465, "300 K": 0.532, "400 K": 0.63, "500 K": 0.694, "600 K": 0.736}, "vibrational_entropy_at_300_k_j_per_k_and_mole_of_atoms": 14.1, "zero_point_energy_mev_per_atom": 96.9}, "vibrations": {"method": "Our sums over the same harmonic r²SCAN+rVV10 modes and Allen–Feldman diffusivities of our DFT code, with the cells pooled. A participation ratio is 1 where all atoms share a mode's energy equally.", "known_error": "They weren't checked against measurements. In four cells of various glasses, VASP's wavenumbers agreed within about 5 cm⁻¹ (root mean square). So small a cell describes the lowest band poorly, and overstates a localised mode's participation ratio.", "columns": ["per cent of the modes", "their mean diffusivity in mm²/s", "per cent of the conductivity at 300 K", "their mean participation ratio at Γ", "per cent of the infrared intensity at Γ, by the Born charges of every cell"], "by_wavenumber_per_cm": {"0 to 100": [5.3, 0.607, 11.2, 0.09, 0.9], "100 to 200": [11.4, 0.546, 20.8, 0.31, 2.8], "200 to 300": [12.4, 0.561, 21.6, 0.45, 3.0], "300 to 400": [13.0, 0.533, 19.3, 0.46, 4.8], "400 to 500": [11.6, 0.448, 12.7, 0.45, 7.9], "500 to 600": [8.2, 0.343, 5.8, 0.4, 6.5], "600 to 700": [7.9, 0.253, 3.3, 0.32, 8.3], "700 to 800": [7.3, 0.194, 1.9, 0.24, 14.4], "800 to 900": [7.1, 0.198, 1.4, 0.18, 19.0], "900 to 1000": [6.9, 0.2, 1.1, 0.17, 16.1], "1000 to 1100": [5.9, 0.224, 0.8, 0.13, 11.8], "1100 to 1200": [2.5, 0.161, 0.2, 0.07, 4.0], "1200 to 1300": [0.4, 0.014, 0.0, 0.02, 0.6]}}, "dielectric_response": {"method": "Perturbation theory in r²SCAN+rVV10 by our DFT code, on a shifted 2×2×2 mesh, with the ions' part from the harmonic modes at Γ. One soft mode can dominate that part in a cell, so these are medians over every cell.", "known_error": "These weren't themselves checked against measurements. In 356 oxide cells both constants were a median 2% above those of a method in VASP, whose static constant erred by about 25% against measured oxides. That one was 1.6 to 1.8 times too high for five of nine films with much La or Zr, and only 0.4 to 0.6 of the four highest measured constants, those of Nb₂O₅, SrTa₂O₆, LaLuO₃ and a bismuth borate.", "electronic_dielectric_constant": 3.88, "static_dielectric_constant": 12.4, "mean_born_charges_e": {"Al": 2.72, "La": 4.01, "N": -2.46, "O": -2.12, "Si": 3.2}}, "run_times": ["r²SCAN+rVV10 relaxation, perturbation theory with a field and Allen–Feldman sums in our DFT code, 6 runs (99 to 104 atoms): 312 to 518 s each on 16 vCPUs (AMD EPYC)."]}